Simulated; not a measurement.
{"title": "A matched pair for the selective deposition of HfO₂: Hf(NMe₂)₄, with SiMe₃(NHSiMe₃) as the inhibitor, on W(110) and on HfO₂", "precursor": "Hf(NMe₂)₄ [tetrakis(dimethylamido)hafnium]", "inhibitor": "SiMe₃(NHSiMe₃) [hexamethyldisilazane]", "co-reactant": "H₂O [water]", "series": ["Selective deposition: Hf(NMe₂)₄ [tetrakis(dimethylamido)hafnium], after each inhibitor, on two surfaces. The first is bare W(110), and the second is amorphous HfO₂ with 6.7 OH per nm²"], "method": "Plane-wave PAW DFT, on periodic slabs. Learned potentials quenched any glass and proposed the poses and paths, and r²SCAN+rVV10 refined the lowest, so it gives the structures, bond lengths and charges. The other functionals' energies are single points on those structures, with hybrids only where the slab has a gap. A lower pose or path may exist, and only a few sorts of first reaction were searched. On a layer those were up to three sorts at what is left of the surface, and one attack on the inhibitor.", "known_errors": "Such calculations failed our test of whether they predict a measured selectivity. A kinetic rule, which we fixed beforehand, turned their energies into a call of growth on one surface, on the other, or with no selectivity. It was right for 22 of 50 published cases (44%), where always saying “no selectivity” is right for 25. Of the 25 selective cases it got 6 and had 3 backwards, and it called 9 of the other 25 selective. Where all the functionals agreed it was right for 19 of 38. On 24 further cases it got 11, as does that same guess. This tests the slabs, the energies and that rule together, and says nothing of any one energy's accuracy. The simpler comparisons of rates that are given here weren't tested themselves, and neither they nor the methods' agreement should be read as a forecast of whether or where a film grows. Each surface is one small, ideal patch, which is taken to stay as it is. A rate is that of the most reactive site that was found, however scarce, so a face with few such sites can seem as reactive as one with many. Steps, grain boundaries, dirt, later reactions, the precursor's decomposition in the gas and the growth of nuclei are left out, so a ratio of first steps' rates isn't a film's selectivity. This method's transition states missed our check against measurements: r²SCAN+rVV10 put 18 of 19, mostly of small molecules on silicon and metals, lower against the gas than experiments do, and was off by 0.38 eV on average (76% of their mean size, or 3.7 decades in a rate at 250 °C), and rev-vdW-DF2 by 0.30 eV (59%). A second check judged r²SCAN+rVV10's mean errors by pass marks that we fixed beforehand. Its measurements are mostly of small molecules, and its desorptions mostly of weakly bound ones, near 200 K. The 55 free-energy barriers to desorption from metals were 22% off, mostly too high, which passes, but is no better than guessing one value for all (rev-vdW-DF2 was 30% off, mostly too low, and misses). Without Au and Ag r²SCAN+rVV10's error is 32%, which would miss. The 31 on bare oxides and graphite were 18% off, which passes (rev-vdW-DF2 was 29% off, and misses). The 20 prefactors of desorption were 1.5 decades off, mostly too high, which only just passes, but is no better than guessing one value for all. The 16 free-energy barriers to a first reaction on metals were 26% off, mostly too low, which misses (rev-vdW-DF2 was 26% off, mostly too low, and misses). The 14 free-energy barriers to a layer's decomposition on metals were 51% off, mostly too high, which misses, and is no better than guessing one value for all (rev-vdW-DF2 was 50% off, and misses). The worst was four times too high, in a perfect layer that left its fragments no free site, and 3 more layers gave no value. The 10 chances that a precursor reacts at a collision were 4.2 decades off, too high in 8, which misses, and is no better than guessing one value for all (rev-vdW-DF2 was 4.0 decades off, too high in 8, and misses). About half of those references are our estimates from the dose that saturates a face, whereas the calculation is for its best site. The 12 chances that H₂ or CH₄ reacts at a collision with a metal were 1.6 decades off, too high in 12, which passes (rev-vdW-DF2 was 1.0 decades off, too high in 10, and passes). The 43 full layers' densities were 27% off, which misses. On metals the outcome was right for 42 of 43 molecules that react on heating, and 18 of 27 that leave whole, which misses. Another 5 of its slowest cases hadn't ended. No rate was checked for a precursor of Mo, Ru or Hf, on a native oxide, or for any precursor on a layer.", "definitions": "Energies are electronic ones, in eV, with no zero-point term. A binding energy, a top and a reaction energy count from the surface and the molecule apart, and are negative where they lie lower. A reaction's top is its highest saddle, or what stands in for one, and its products may lie higher still. Its barrier is that top above the whole molecule's bound state, as it's given. No barrier was searched between that state and the gas or a path's start, so the desorption barrier is taken as the binding's size. A reaction's values are those of the site where its path was followed, and its product may lie lower at another. A table of the fastest reaction's rates takes each method's own fastest at each temperature. But on a layer each reaction's way in from the gas was followed too, and gives the top where it's the harder step. A layer's loss counts from the intact layer, with any co-reactant apart. It's that of one of the better-held molecules, so a weaker one may go sooner, and the last ones later. A method that has no value for it is given r²SCAN+rVV10's in the fates. Those and the uptakes are a freshly dosed layer's, before any co-reactant. A star marks what is bound to the surface, and ·H a molecule or ligand that has taken up a hydrogen.", "rates": {"about": "Rates are by transition-state theory, from each named method's energies on r²SCAN+rVV10's structures, with a value for each temperature. The spread is the range of the methods' logarithms. rev-vdW-DF2 and optB88-vdW are close kin, so their agreement shows little. Gases are ideal, with their translation, rigid rotation, symmetry number and spin. Calculated vibrations are r²SCAN+rVV10's harmonic ones, of the whole molecule and of the surface's light atoms that it engages. A small imaginary one counts as real, and any under 50 cm⁻¹ is raised to that. Estimated vibrations come from a rule of ours, which turns a gas's rigid motions into soft vibrations and is fitted to calculated ones, so their prefactors are only typical ones. On 919 calculated states, most of them outside that fit, it misses the free energy's thermal part by 12% on average (about 13-fold in a rate at 280 °C), and by far more with bulky ligands, so it's shifted to match a like calculated state where there is one. For a bulky precursor that is bonded or reacting on an insulator's layer, that shift instead comes from fits of ours to how tightly its structure is held, made on about 4,000 calculated states. With each face left out in turn, they miss those states' thermal part by 5% on average (about threefold in a rate at 250 °C). They're less sure in the most crowded states, and at a top that is no saddle. On a conductor's layer the same fits are used, and are less sure, since they were made on insulators. They're corrected there by half of their mean miss on the clean face, for that precursor or else for others. Every site is taken to cover 0.2 nm², to match the calculated one, to ignore its neighbours and to trap each molecule that strikes it while it's empty. Desorption follows from that by detailed balance. “At once” marks a constant over kT/h, about 10¹³ s⁻¹, where this theory fails and no spread is given. A reaction's rate is how fast an unreacted site is converted for good, if that were its only reaction. A product can fall back until its by-product leaves, or until a further step uses it up, which is assumed to take a second. Only the time that a site spends unreacted is counted, so a rate can exceed that step's. A layer's group that leaves as a molecule counts as lost only once it's in the gas. An H atom that splits off an arriving molecule on a metal is assumed not to return. The rate includes the wait for a molecule, so it can't exceed the collisions, and methods that all reach that limit may still differ on the barrier. Tunnelling, other conformers and a weakly bound molecule's free gliding are left out, so the spread isn't the whole error. These are single steps on an ideal face, and not rates of growth.", "celsius": [150, 250, 350], "pressures_Pa": {"precursor": 10, "inhibitor": 100, "co-reactant": 100}}, "surfaces": {"W(110)": {"is": "bare W(110)", "work_function_eV": {"r²SCAN+rVV10": 4.99}}, "HfO₂": {"is": "amorphous HfO₂ with 6.7 OH per nm²", "note": "This is one patch of 1.2 nm² of one glass, whose sites differ from each other and from other patches'.", "slab's_band_edges_from_the_vacuum_eV": {"r²SCAN+rVV10": {"highest_filled": -5.69, "lowest_empty": -1.4}, "HSE06-D3(BJ)": {"highest_filled": -6.39, "lowest_empty": -1.07}}}}, "precursor_on_the_clean_surfaces": {"W(110)": {"cell": "1.13 nm², 64 atoms before the gas, 3×3 k-points and 510 eV", "whole_molecule": {"held_by": "3 bonds between its Hf and the face's W and 3 bonds between its N and the face's W", "shortest_distances_Å": {"its Hf to the face's W": 2.97, "its N to the face's W": 2.3}, "its_most_stretched_bond": "Hf–N, by 7%", "bader_charge_of_the_bound_molecule_e": -0.37, "binding_energy_eV": {"r²SCAN+rVV10": -4.02, "rev-vdW-DF2": -3.41, "optB88-vdW": -3.36, "spread": "0.66 eV (16%)"}, "vibrations": "calculated", "desorption": {"log10_rate_constant_per_second": {"r²SCAN+rVV10": [-23.7, -14.6, -8.5], "rev-vdW-DF2": [-16.6, -8.8, -3.6], "optB88-vdW": [-15.9, -8.3, -3.2], "spread": [7.8, 6.3, 5.3]}}}, "fastest_reaction_by_r²SCAN+rVV10_at_250_C": {"equation": "Hf(NMe₂)₄ → C₈H₂₃HfN₄* + H*, by C–H scission", "sort": "scission of one of its C–H bonds", "lengths_at_its_top_Å": {"C–H, parting": 1.48}, "bader_charge_of_the_gas's_atoms_at_its_end_e": -1.24, "reaction_energy_eV": {"r²SCAN+rVV10": -4.89, "rev-vdW-DF2": -4.13, "optB88-vdW": -3.96, "spread": "0.93 eV (19%)"}, "vibrations": "calculated"}, "other_reactions": [{"equation": "Hf(NMe₂)₄ → Hf(NMe₂)₃* + NMe₂*", "doubts": ["Some of these results are doubtful; see the notes after them."], "r²SCAN+rVV10": {"reaction_energy_eV": -4.24}, "notes_on_the_results": {"doubts": ["At 250 °C its product mostly falls back.", "One of its bonds parts where no saddle was located, so its saddle is that of another stage."]}}]}, "HfO₂": {"cell": "1.19 nm², 105 atoms before the gas, 1×1 k-points and 540 eV", "doubts": ["Some of these results are doubtful; see the notes after them."], "whole_molecule": {"held_by": "1 bond between its Hf and the face's O, 1 bond between its N and the face's Hf and 1 hydrogen bond between its N and the face's H", "shortest_distances_Å": {"its Hf to the face's O": 2.13, "its N to the face's Hf": 2.33, "its N to the face's H": 1.88}, "its_most_stretched_bond": "Hf–N, by 11%", "bader_charge_of_the_bound_molecule_e": 0.07, "binding_energy_eV": {"r²SCAN+rVV10": -2.19, "rev-vdW-DF2": -1.83, "optB88-vdW": -2.14, "HSE06-D3(BJ)": -2.18, "ωB97M-V": -2.24, "spread": "0.41 eV (19%)"}, "vibrations": "calculated", "desorption": {"log10_rate_constant_per_second": {"r²SCAN+rVV10": [-2.5, 2.2, 5.5], "rev-vdW-DF2": [1.7, 5.7, 8.3], "optB88-vdW": [-1.9, 2.7, 5.9], "HSE06-D3(BJ)": [-2.4, 2.3, 5.5], "ωB97M-V": [-3.2, 1.7, 5.0], "spread": [4.9, 4.0, 3.3]}}}, "fastest_reaction_by_r²SCAN+rVV10_at_250_C": {"equation": "O–H* + Hf(NMe₂)₄ → O–Hf(NMe₂)₃* + HNMe₂", "doubts": ["Some of these results are doubtful; see the notes after them."], "sort": "exchange of its NMe₂ with the face's O–H", "lengths_at_its_top_Å": {"O–H, parting": 1.1, "H–N, forming": 1.5, "Hf–O, forming": 2.56}, "desorption_barrier_of_the_by_product_eV": {"r²SCAN+rVV10": 1.08, "rev-vdW-DF2": 0.94, "optB88-vdW": 1.08, "HSE06-D3(BJ)": 0.92, "ωB97M-V": 1.17, "spread": "0.25 eV (23%)"}, "vibrations": "calculated and estimated", "notes_on_the_results": {"doubts": ["Another proposed path, which might be lower, came to nothing in DFT."]}}, "other_reactions": [{"equation": "Hf(NMe₂)₄ → HfC₈H₂₄N₄(H)*, with what it took from the face in brackets", "no_result": "DFT followed it, but its top, its product or its rate was unsound, so its values are left out. As calculated it wasn't clearly faster than those that are given, though it might be."}, {"equation": "Hf(NMe₂)₄ → Hf(NMe₂)₃* + NMe₂*", "no_result": "DFT followed it, but its top, its product or its rate was unsound, so its values are left out. As calculated it wasn't clearly faster than those that are given, though it might be."}], "notes_on_the_results": {"doubts": ["The face has rearranged under the bound molecule, in that 1 of its Hf–O bonds parted. The binding includes that, and no barrier to it was searched for."]}}}, "inhibitor_on_the_clean_surfaces": {"W(110)": {"cell": "1.13 nm², 64 atoms before the gas, 3×3 k-points and 510 eV", "whole_molecule": {"held_by": "1 bond between its N and the face's W and 1 bond between its C and the face's W", "shortest_distances_Å": {"its N to the face's W": 2.59, "its C to the face's W": 2.65}, "its_most_stretched_bond": "Si–N, by 4%", "bader_charge_of_the_bound_molecule_e": -0.12, "binding_energy_eV": {"r²SCAN+rVV10": -1.02, "rev-vdW-DF2": -0.74, "optB88-vdW": -0.77, "spread": "0.28 eV (27%)"}, "vibrations": "calculated", "desorption": {"log10_prefactor_per_second_at_250_C": 19.5, "log10_rate_constant_per_second": {"r²SCAN+rVV10": [7.5, 9.8, 11.4], "rev-vdW-DF2": [10.9, 12.6, "at once"], "optB88-vdW": [10.6, 12.3, "at once"], "spread": [3.4, 2.8, null]}}}, "fastest_reaction_by_r²SCAN+rVV10_at_250_C": {"equation": "SiMe₃(NHSiMe₃) → C₆H₁₈NSi₂* + H*, by C–H scission", "sort": "scission of one of its C–H bonds", "lengths_at_its_top_Å": {"C–H, parting": 1.32}, "bader_charge_of_the_gas's_atoms_at_its_end_e": -1.15, "reaction_energy_eV": {"r²SCAN+rVV10": -2.54, "rev-vdW-DF2": -2.07, "optB88-vdW": -1.96, "spread": "0.58 eV (23%)"}, "vibrations": "calculated", "log10_prefactor_per_second_at_250_C": 12.4}, "other_reactions": [{"equation": "SiMe₃(NHSiMe₃) → Si₂C₅H₁₆N* + CH₃*", "doubts": ["Some of these results are doubtful; see the notes after them."], "r²SCAN+rVV10": {"reaction_energy_eV": -2.32}, "notes_on_the_results": {"doubts": ["Its reaction energy is that of a lower form of the product, to which no way was calculated."]}}, {"equation": "SiMe₃(NHSiMe₃) → SiMe₃* + NHSiMe₃*", "doubts": ["Some of these results are doubtful; see the notes after them."], "r²SCAN+rVV10": {"reaction_energy_eV": -2.54}, "notes_on_the_results": {"doubts": ["No path was found.", "On its path the molecule comes near its periodic image, so the values include that contact."]}}, {"equation": "SiMe₃(NHSiMe₃) → hmds* + H*, by N–H scission", "doubts": ["Some of these results are doubtful; see the notes after them."], "r²SCAN+rVV10": {"reaction_energy_eV": -1.72}, "notes_on_the_results": {"doubts": ["Its reaction energy is that of a lower form of the product, to which no way was calculated."]}}]}, "HfO₂": {"cell": "1.19 nm², 105 atoms before the gas, 1×1 k-points and 540 eV", "whole_molecule": {"held_by": "1 hydrogen bond between its N and the face's H and 1 hydrogen bond between its H and the face's O", "shortest_distances_Å": {"its N to the face's H": 1.89, "its H to the face's O": 2.29}, "bader_charge_of_the_bound_molecule_e": 0.04, "binding_energy_eV": {"r²SCAN+rVV10": -1.11, "rev-vdW-DF2": -0.93, "optB88-vdW": -1.21, "HSE06-D3(BJ)": -1.33, "ωB97M-V": -1.14, "spread": "0.40 eV (36%)"}, "vibrations": "calculated", "desorption": {"log10_prefactor_per_second_at_250_C": 19.0, "log10_rate_constant_per_second": {"r²SCAN+rVV10": [7.0, 9.3, 10.8], "rev-vdW-DF2": [9.1, 11.0, 12.3], "optB88-vdW": [5.7, 8.3, 10.0], "HSE06-D3(BJ)": [4.4, 7.2, 9.1], "ωB97M-V": [6.6, 9.0, 10.6], "spread": [4.7, 3.8, 3.2]}}}, "fastest_reaction_by_r²SCAN+rVV10_at_250_C": {"equation": "O–H* + SiMe₃(NHSiMe₃) → O–SiMe₃* + SiMe₃(NH₂)", "doubts": ["Some of these results are doubtful; see the notes after them."], "sort": "exchange of its NHSiMe₃ with the face's O–H", "lengths_at_its_top_Å": {"O–H, parting": 1.95, "H–N, forming": 1.03, "Si–O, forming": 2.33}, "desorption_barrier_of_the_by_product_eV": {"r²SCAN+rVV10": 0.96, "rev-vdW-DF2": 0.79, "optB88-vdW": 1.04, "HSE06-D3(BJ)": 1.11, "ωB97M-V": 1.03, "spread": "0.32 eV (33%)"}, "vibrations": "calculated", "log10_prefactor_per_second_at_250_C": 11.5, "notes_on_the_results": {"doubts": ["Another proposed path, which might be lower, came to nothing in DFT."]}}, "other_reactions": [{"equation": "SiMe₃(NHSiMe₃) → SiMe₃* + NHSiMe₃*, with one of the face's OH pulled off it and onto the Si, so that the unit has no bond to the face", "doubts": ["Some of these results are doubtful; see the notes after them."], "r²SCAN+rVV10": {"reaction_energy_eV": -0.89}, "notes_on_the_results": {"doubts": ["At 250 °C its product mostly falls back.", "Its product is a neutral SiC₃H₁₀O with no bond to the face, which could desorb. That wasn't calculated, so its rate isn't that of anything's staying, and leaves out any escape before that product falls back."]}}, {"equation": "OH* + SiMe₃(NHSiMe₃) → hmds* + H₂O", "doubts": ["Some of these results are doubtful; see the notes after them."], "r²SCAN+rVV10": {"the_same_with_the_product_settled_to_a_lower_form_which_the_rates_do_not_use_eV": 0.46}, "notes_on_the_results": {"doubts": ["Its rate has the by-product leave before the product takes its settled form. If the two go together, the reaction may last more readily than its rate says, by up to 3.0 decades in r²SCAN+rVV10 at 250 °C."]}}]}}, "inhibitor_layers": {"W(110)": {"form": "a layer of Si₂C₆H₁₈N from SiMe₃(NHSiMe₃), held by C–W and N–W bonds (SiMe₃(NHSiMe₃) → Si₂C₆H₁₈N* + ½ H₂)", "doubts": ["Some of these results are doubtful; see the notes after them."], "molecules_in_the_cell": 3, "molecules_per_nm2": 2.0, "height_Å": 6.1, "bonds_to_the_face": {"C–W": {"for_each_molecule": 2.7, "mean_Å": 2.29}, "Si–W": {"for_each_molecule": 1.0, "mean_Å": 2.89}, "N–W": {"for_each_molecule": 1.0, "mean_Å": 2.43}}, "share_of_the_face_hidden_from_above": 0.97, "widest_opening_from_above_Å": 0.6, "widest_opening_with_one_missing_Å": 5.4, "energy_of_adding_the_first_eV": {"r²SCAN+rVV10": -1.58, "rev-vdW-DF2": -1.32, "optB88-vdW": -1.28, "spread": "0.30 eV (19%)"}, "loss_by_heat": {"doubts": ["Only the scission of one of each molecule's Si–C bonds was searched. Its other bonds may part far sooner.", "Some of these results are doubtful; see the notes after them."], "reaction_energy_eV": {"r²SCAN+rVV10": -0.24, "rev-vdW-DF2": -0.14, "optB88-vdW": 0.01, "spread": "0.25 eV (104%)"}, "vibrations": "calculated and estimated", "log10_rate_of_crossing_its_top_per_molecule_per_second": {"r²SCAN+rVV10": [11.3, 11.6, 11.7], "rev-vdW-DF2": [10.9, 11.2, 11.5], "optB88-vdW": [9.9, 10.4, 10.8], "spread": [1.4, 1.2, 0.9]}, "notes_on_the_results": {"doubts": ["By r²SCAN+rVV10 at 250 °C its product mostly falls back, so its rate of crossing is an upper limit on its decomposing by this path.", "In C₆H₁₈NSi₂* → CH₂* + C₅H₁₆NSi₂* nothing was followed to the gas. Its products lie where the path ended, which may be far above their lowest places. So the molecule may decompose nearly as fast as it crosses that top.", "Of the layer's molecules, 1 broke further as it was packed. Only the others were tried, and the best held of those where the better-held half has none."]}}, "loss_by_H₂O": {"doubts": ["Some of these results are doubtful; see the notes after them."], "reaction_energy_with_the_by_product_in_the_gas_eV": {"r²SCAN+rVV10": 0.1, "rev-vdW-DF2": -0.11, "optB88-vdW": -0.06, "spread": "0.21 eV (210%)"}, "the_same_with_the_product_settled_to_a_lower_form_which_the_rates_do_not_use_eV": {"r²SCAN+rVV10": -0.28, "rev-vdW-DF2": -0.46, "optB88-vdW": -0.38, "spread": "0.18 eV (64%)"}, "vibrations": "calculated", "log10_rate_per_molecule_per_second": {"r²SCAN+rVV10": [0.1, 0.8, 1.4], "rev-vdW-DF2": [1.3, 1.8, 2.2], "optB88-vdW": [3.7, 3.7, 3.8], "spread": [3.6, 2.9, 2.4]}, "notes_on_the_results": {"doubts": ["A stretch of its way has no located saddle, and a higher one may lie there.", "This is of H₂O's binding. The face has rearranged under the bound molecule, in that 1 of its W–N bonds parted. The binding includes that, and no barrier to it was searched for.", "The layer is crowded, in that its weakest molecule gains 0.3 eV less than a lone one in r²SCAN+rVV10. Any one molecule's loss can relieve that, so a fast loss may only thin the layer.", "Of the layer's molecules, 1 broke further as it was packed. Only the others were tried, and the best held of those where the better-held half has none."]}}, "notes_on_the_results": {"doubts": ["The program warned of the cell with 4 molecules (density in vacuum).", "In the layer with a hole other bonds changed as DFT relaxed it (1 C–Si parted), which its energy includes."]}}, "HfO₂": {"height_Å": 3.5, "bonds_to_the_face": {"Si–O": {"for_each_molecule": 1.0, "mean_Å": 1.66}}, "share_of_the_face_hidden_from_above": 0.76, "widest_opening_from_above_Å": 3.6, "widest_opening_with_one_missing_Å": 5.0, "face's_protons_left_in_the_cell": {"O–H": 5}, "energy_of_adding_the_first_eV": {"r²SCAN+rVV10": -0.84, "rev-vdW-DF2": -0.74, "optB88-vdW": -0.84, "HSE06-D3(BJ)": -0.87, "ωB97M-V": -0.84, "spread": "0.13 eV (15%)"}, "loss_by_heat": {"equation": "C₃H₉OSi* + H* → C₃H₁₀OSi", "note": "In r²SCAN+rVV10 its top is crossed far faster than this, and the rate is set by the escape of what leaves.", "reaction_energy_with_the_by_product_adsorbed_eV": {"r²SCAN+rVV10": 0.79, "rev-vdW-DF2": 0.72, "optB88-vdW": 0.72, "HSE06-D3(BJ)": 0.78, "ωB97M-V": 0.82, "spread": "0.10 eV (13%)"}, "reaction_energy_with_the_by_product_in_the_gas_eV": {"r²SCAN+rVV10": 2.28, "rev-vdW-DF2": 2.01, "optB88-vdW": 2.25, "HSE06-D3(BJ)": 2.31, "ωB97M-V": 2.36, "spread": "0.35 eV (15%)"}, "vibrations": "calculated", "log10_rate_per_molecule_per_second": {"r²SCAN+rVV10": [-7.8, -2.9, 0.4], "rev-vdW-DF2": [-4.7, -0.4, 2.6], "optB88-vdW": [-7.5, -2.6, 0.7], "HSE06-D3(BJ)": [-8.2, -3.2, 0.2], "ωB97M-V": [-8.8, -3.7, -0.2], "spread": [4.1, 3.3, 2.8]}}, "loss_by_H₂O": {"equation": "C₃H₉OSi* + H₂O → C₃H₁₀OSi + OH*", "reaction_energy_with_the_by_product_in_the_gas_eV": {"r²SCAN+rVV10": 0.47, "rev-vdW-DF2": 0.45, "optB88-vdW": 0.59, "HSE06-D3(BJ)": 0.62, "ωB97M-V": 0.55, "spread": "0.17 eV (36%)"}, "vibrations": "calculated", "log10_rate_per_molecule_per_second": {"r²SCAN+rVV10": [0.6, 1.0, 1.1], "rev-vdW-DF2": [0.1, 0.3, 0.5], "optB88-vdW": [0.1, 0.5, 0.6], "HSE06-D3(BJ)": [-0.7, -0.3, 0.0], "ωB97M-V": [-0.4, 0.2, 0.4], "spread": [1.3, 1.3, 1.1]}}, "notes_on_the_results": {"doubts": ["By r²SCAN+rVV10 this form wouldn't be taken up in 100 s at 100 Pa and then stay for a second, between 100 and 300 °C, so the layer may not form."]}}}, "precursor_on_a_full_layer": {"W(110)": {"note": "These take the layer as given, though r²SCAN+rVV10 doesn't show it to stay at 150 or 250 or 350 °C.", "cell": "1.48 nm², with 165 atoms in the slab and its layer, 2×2 k-points and a cutoff of 510 eV", "whole_molecule": {"held_by": "no bond or hydrogen bond, going by distances", "shortest_distances_Å": {"its H to an inhibitor's H": 2.12}, "height_of_its_Hf_above_the_undisturbed_layer's_highest_heavy_atom_Å": 3.0, "bader_charge_of_the_bound_molecule_e": 0.01, "binding_energy_eV": {"r²SCAN+rVV10": -0.67, "rev-vdW-DF2": -0.55, "optB88-vdW": -0.79, "spread": "0.24 eV (36%)"}, "vibrations": "estimated", "desorption": {"log10_rate_constant_per_second": {"r²SCAN+rVV10": [12.5, "at once", "at once"], "rev-vdW-DF2": ["at once", "at once", "at once"], "optB88-vdW": [11.0, 12.6, "at once"]}}}, "fastest_reaction_by_r²SCAN+rVV10_at_250_C": {"equation": "[C₆H₁₇NSi₂]H* + Hf(NMe₂)₄ → [C₆H₁₇NSi₂]Hf(NMe₂)₃* + HNMe₂, where the inhibitor's group is in square brackets", "sort": "an attack at the inhibitor's own N–H", "lengths_at_its_top_Å": {"N–H, parting": 1.28, "H–N, forming": 1.38, "Hf–N, forming": 2.48}, "reaction_energy_with_the_by_product_in_the_gas_eV": {"r²SCAN+rVV10": -0.51, "rev-vdW-DF2": -0.43, "optB88-vdW": -0.72, "spread": "0.29 eV (57%)"}, "desorption_barrier_of_the_by_product_eV": {"r²SCAN+rVV10": 0.24, "rev-vdW-DF2": 0.08, "optB88-vdW": 0.2, "spread": "0.16 eV (67%)"}, "vibrations": "estimated", "log10_prefactor_per_second_at_250_C": 9.7}, "other_reactions": [{"equation": "Hf(NMe₂)₄ → C₈H₂₃HfN₄* + H*, by C–H scission", "doubts": ["Some of these results are doubtful; see the notes after them."], "r²SCAN+rVV10": {"reaction_energy_eV": 0.16}, "notes_on_the_results": {"doubts": ["Its saddle wasn't followed down to the reactants and the products.", "Its product has a HfC₈H₂₃N₄ with no bond to the face or the layer. Whether that would stay wasn't calculated.", "The search moved inhibitors by up to 1.8 Å across the face, and the energies include that. No barrier to those moves was calculated, so the layer may block more than this shows."]}}]}, "HfO₂": {"note": "These take the layer as given, though r²SCAN+rVV10 doesn't show it to stay at 150 or 250 or 350 °C.", "cell": "1.19 nm², with 141 atoms in the slab and its layer, 1×1 k-points and a cutoff of 540 eV", "not_searched": ["The clean face's reaction Hf(NMe₂)₄ → Hf(NMe₂)₃* + NMe₂* wasn't searched here."], "whole_molecule": {"held_by": "no bond or hydrogen bond, going by distances", "shortest_distances_Å": {"its H to the face's H": 2.01}, "height_of_its_Hf_above_the_undisturbed_layer's_highest_heavy_atom_Å": 1.1, "bader_charge_of_the_bound_molecule_e": 0.01, "binding_energy_eV": {"r²SCAN+rVV10": -0.81, "rev-vdW-DF2": -0.69, "optB88-vdW": -1.07, "HSE06-D3(BJ)": -0.92, "ωB97M-V": -0.92, "spread": "0.38 eV (47%)"}, "vibrations": "estimated", "desorption": {"log10_prefactor_per_second_at_250_C": 19.1, "log10_rate_constant_per_second": {"r²SCAN+rVV10": [10.7, 12.4, "at once"], "rev-vdW-DF2": [12.3, "at once", "at once"], "optB88-vdW": [7.6, 9.8, 11.3], "HSE06-D3(BJ)": [9.4, 11.3, 12.5], "ωB97M-V": [9.5, 11.3, 12.6], "spread": [4.7, null, null]}}}, "fastest_reaction_by_r²SCAN+rVV10_at_250_C": {"equation": "Hf(NMe₂)₄ → HfC₈H₂₄N₄(H)*, with what it took from the face in brackets", "doubts": ["Some of these results are doubtful; see the notes after them."], "sort": "a reaction in which the face's O–H bond parts", "lengths_at_its_top_Å": {"O–H, parting": 1.21, "N–H, forming": 1.32}, "reaction_energy_eV": {"r²SCAN+rVV10": -0.75, "rev-vdW-DF2": -0.5, "optB88-vdW": -1.02, "HSE06-D3(BJ)": -0.76, "ωB97M-V": -0.92, "spread": "0.52 eV (69%)"}, "vibrations": "calculated and estimated", "log10_prefactor_per_second_at_250_C": 10.8, "notes_on_the_results": {"doubts": ["By r²SCAN+rVV10 at 250 °C its product mostly falls back, so its rate rests on the assumed further step, and would be higher if that is quicker.", "Its product has a HfC₈H₂₅N₄ with no bond to the face or the layer. Whether that would stay wasn't calculated."]}}, "other_reactions": [{"equation": "O–H* + Hf(NMe₂)₄ → O–Hf(NMe₂)₃* + HNMe₂", "doubts": ["Some of these results are doubtful; see the notes after them."], "r²SCAN+rVV10": {"reaction_energy_with_the_by_product_in_the_gas_eV": -0.04}, "notes_on_the_results": {"doubts": ["The search drew one of the face's own O atoms 2.2 Å up in the products, and the energies include that. No barrier to that was calculated.", "Other bonds changed too, or an inhibitor was pushed up, and the energies include that."]}}, {"equation": "O–[C₃H₉Si]* + Hf(NMe₂)₄ → O–Hf(NMe₂)₃* + [C₃H₉Si]NMe₂, where the inhibitor's group is in square brackets", "doubts": ["Some of these results are doubtful; see the notes after them."], "r²SCAN+rVV10": {"reaction_energy_with_the_by_product_in_the_gas_eV": -0.22}, "notes_on_the_results": {"doubts": ["Its saddle wasn't followed down to the reactants and the products.", "Other bonds changed too, or an inhibitor was pushed up, and the energies include that."]}}]}}, "comparison": {"about": "These are calculated steps on ideal slabs, and no forecast of whether or where a film grows, even where the methods agree. A rule that we built on such steps called 22 of 50 published cases of selective deposition rightly (44%), where always saying “no selectivity” gets 25. What follows comes from the same states as the rates above. The precursor's uptake is how often an empty site gains it for at least a second. Where the bound molecule stays that long, every collision is assumed to count, less any that a calculated saddle before that state turns back. Otherwise it's the collisions times the chance of its likeliest reaction that leaves its central atom there. It has a range where a product can fall back or carry that atom off, or where the whole molecule, if it ignored its neighbours, would fill most sites but leaves within a second, as the further step that uses that state up takes a second or no time. Where r²SCAN+rVV10 has a by-product leave within that second, its calculated exit is the further step, and gives no range. By our own criterion the inhibitor stays where a lone molecule takes the layer's form within 100 s at 100 Pa, and then can't return to the gas within a second. A form that loses an H to a metal, or an acidic one to a bare metallic nitride's N or a metal's adsorbed O (whose hop to the metal is assumed), stays instead unless it's over 0.2 eV uphill in free energy, with that H adsorbed or gone as H₂ at 0.1 Pa, and always where we lack the H's energy. The layer is then taken to be complete, unless heat removes one of its molecules, or takes one over the top of a scission on a metal (other than a β hydrogen's), within a second, which may only thin it, and the precursor then has no rate. Nor has it where a form that wouldn't last crosses such a top, or loses one of two fragments other than H, sooner than it returns to the gas. Otherwise, where no form stays the surface is taken to be clean, though a few molecules may still break there, and where only another form does, whose layer wasn't calculated, the precursor has no rate. A layer is full by our own cut-off on what a further molecule gains, and a missing molecule's site is as it was before the inhibitor came. Further bonds, cross-links and reactions of a molecule's leftover ligands are left out, and only a few sorts of loss were searched. A form that has given off a by-product is assumed not to return, though on a hydroxylated oxide it might, by taking a neighbouring OH's proton.", "the_inhibitor's_fate": {"W(110)": {"note": "These leave out a possible way of decomposing, which wasn't searched.", "r²SCAN+rVV10": ["thins or decomposes", "thins or decomposes", "thins or decomposes"], "rev-vdW-DF2": ["thins or decomposes", "thins or decomposes", "thins or decomposes"], "optB88-vdW": ["thins or decomposes", "thins or decomposes", "thins or decomposes"]}, "HfO₂": {"r²SCAN+rVV10": ["reacts too slowly to stay", "reacts too slowly to stay", "reacts too slowly to stay"], "rev-vdW-DF2": ["reacts too slowly to stay", "reacts too slowly to stay", "reacts too slowly to stay"], "optB88-vdW": ["stays", "stays", "thins or decomposes"], "HSE06-D3(BJ)": ["stays", "stays", "thins or decomposes"], "ωB97M-V": ["stays", "reacts too slowly to stay", "reacts too slowly to stay"]}}, "log10_of_the_precursor's_uptake_on_W(110)_over_that_on_HfO₂": {"without the inhibitor": {"r²SCAN+rVV10": [0.0, 0.0, 0.0], "rev-vdW-DF2": [0.0, 0.0, 0.2], "optB88-vdW": [0.0, 0.0, 0.0], "spread": [0.0, 0.0, 0.2]}}, "at_250_C": {"the inhibitor": "By r²SCAN+rVV10, on W(110) the inhibitor thins or decomposes, and on HfO₂ it reacts too slowly to stay. On W(110) heat breaks up a better-held molecule of the layer in very roughly 10^-12 s (C₆H₁₈NSi₂* → CH₂* + C₅H₁₆NSi₂*, -0.2 eV), though its fragments may rejoin. What that leaves can differ from the calculated gap. On W(110) H₂O removes a better-held molecule of the layer in very roughly 10^-1 s (C₆H₁₈NSi₂* + H₂O → SiMe₃(NHSiMe₃) + OH*, +0.1 eV), which may only thin it, as it's crowded. What that leaves can differ from the calculated gap. On W(110) 1 of the layer's 3 molecules broke further as it was packed. On HfO₂ the inhibitor would react in about 10^2.5 s, so a longer dose or a slightly lower barrier would leave some of it. By optB88-vdW and HSE06-D3(BJ), on HfO₂ it stays.", "without the inhibitor": "By r²SCAN+rVV10, on W(110) the precursor binds by 4.0 eV and stays, and is assumed to be taken up at every collision, which is an upper limit, as any barrier on its way in is left out. On HfO₂ the precursor is taken up by reacting (O–H* + Hf(NMe₂)₄ → O–Hf(NMe₂)₃* + HNMe₂), at about 10^4 s⁻¹. Its calculated uptake is within tenfold on the two by all 3 methods. It's over 1 s⁻¹ on both by all 3 methods."}}, "run_times": {"about": "Measured hours of all the calculations that this pair draws on, most of which other records share. A card is a GPU.", "programs": ["dft", "dft", "PET-MAD-S 1.6.0", "simple-dftd3 1.7"], "r²SCAN+rVV10": {"core_hours": 2192.94}, "rev-vdW-DF2": {"core_hours": 170.5}, "optB88-vdW": {"core_hours": 177.6}, "HSE06-D3(BJ)": {"core_hours": 39.99, "card_hours": 0.36}, "ωB97M-V": {"core_hours": 175.38, "card_hours": 0.75}, "searches, and other runs": {"core_hours": 823.06, "card_hours": 0.4}}}